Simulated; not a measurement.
{"formula": "Ta3B2P", "space_group": "P6_3/mmc", "property": "relaxed structure and formation energy", "method": {"name": "r²SCAN", "program": "dft", "known_error": "On alloys and other crystals with few anions or none in our tests, it missed measured formation enthalpies by 0.05 eV per atom and volumes by 1.5% on average. Its competing phases and elements may have used any of our builds. Put on one zero, their energies agreed within 0.13 meV per atom in nine of ten, but about one magnetic run in fifty ended in another state."}, "notes": ["A learned potential took the relaxation's first steps, and DFT finished it. No distortion of lower symmetry was looked for, except any that an order of spins or orbitals brings, so the crystal may be unstable against one.", "The values with spin–orbit coupling rest on a further run, with no atom moved. All the others leave it out.", "The hull is built from a list of measured and predicted phases of these elements, in the same method. Most of those were relaxed by a learned potential and then loosely by DFT, which in a few left the potential's cell as it was.", "In our tests the cohesive energies of 22 transition metals missed by 0.4 eV per atom on average, and a compound carries its elements' errors in proportion.", "The states at the Fermi level are averaged over about 0.1 eV.", "A label such as Ta1 counts that element's sites, in the structure's order.", "Our list of phases has no other structure of this formula, so none was compared."], "values": {"formation_energy_eV_per_atom": -0.852, "energy_above_hull_meV_per_atom": 80, "cohesive_energy_eV_per_atom": 7.46, "band_gap_eV": 0.0, "states_at_fermi_level_per_eV_per_atom": 0.19, "unenhanced_sommerfeld_coefficient_mJ_per_K2_per_mol_of_atoms": 0.45, "density_g_per_cm3": 12.37, "volume_Å3_per_atom": 13.32, "magnetic_order": "none", "formation_energy_with_spin_orbit_eV_per_atom": -0.854, "band_gap_with_spin_orbit_eV": 0.0, "states_at_fermi_level_with_spin_orbit_per_eV_per_atom": 0.18, "dimensions_of_bonding": 3, "is_polar": false, "nearest_neighbours_Å": {"Ta–B": 2.25, "Ta–P": 2.56}, "neighbours": {"Ta1": "6 B at 2.32 Å and 12 Ta (6 at 3.14 and 6 at 3.32 Å) [TaB₆ octahedron]", "Ta2": "3 B at 2.25 Å, 3 P at 2.56 Å and 10 Ta (3 at 3.14, 6 at 3.32 and 1 at 3.40 Å) [TaB₃P₃ octahedron, angles 81 to 95°]", "B": "6 Ta (3 at 2.25 and 3 at 2.32 Å)", "P": "6 Ta at 2.56 Å"}, "lowest_mixture_of_other_formulas": [{"formula": "TaB", "space_group": "Cmcm", "share_of_atoms": 0.667, "formation_energy_eV_per_atom": -0.884, "structure_is_from": "the Materials Project"}, {"formula": "TaP", "space_group": "I4_1md", "share_of_atoms": 0.333, "formation_energy_eV_per_atom": -1.028, "structure_is_from": "the Materials Project"}], "energy_above_that_mixture_meV_per_atom": 80}, "structure": {"cell": {"a": 3.317, "c": 16.78}, "sites": [["Ta", "2a", 0, 0, 0], ["Ta", "4f", "1/3", "2/3", 0.1486], ["B", "4f", "1/3", "2/3", 0.5777], ["P", "2b", 0, 0, 0.25]], "relaxed_in": "r²SCAN", "before_relaxation": {"source": "a calculated one from the Open Quantum Materials Database", "space_group": "P6_3/mmc", "cell": {"a": 3.323, "c": 16.866}, "sites": [["Ta", "2a", 0, 0, 0], ["Ta", "4f", "1/3", "2/3", 0.1486], ["B", "4f", "1/3", "2/3", 0.5775], ["P", "2b", 0, 0, 0.25]]}}, "notes_on_the_results": {"notes": ["Through its 3 P, Ta2 shares a face with 1 Ta, and corners with 12 Ta (Ta–P–Ta 81 to 136°). That count leaves out B.", "The formation energy is relative to bcc Ta, α-rhombohedral B and black P (measured enthalpies usually start from red P or else from white P, which lies higher).", "No lower state came from starting with parallel spins.", "It has no gap, as the valence and conduction bands overlap, by at least 0.62 eV.", "With spin–orbit coupling it has no gap, as the valence and conduction bands overlap by at least 0.36 eV. Without it there is none, as they overlap by at least 0.62 eV. The two overlaps come from different k-points, so a change in them needn't all be the coupling's."]}, "run_times": {"relaxation_and_ground_state": ["The learned potential PET-MAD, first guess at the structure, which DFT may not use (12 atoms): 12 s on 4 vCPUs (AMD EPYC).", "r²SCAN single point, 5 runs (12 atoms): from 6 s (98 k-points, spin-polarised) to 12 s (363 k-points, spin-polarised, light settings) on 4 vCPUs, summing to 40 s.", "r²SCAN relaxation (12 atoms, 363 k-points, 5 steps): 11 s on 16 vCPUs (AMD EPYC).", "r²SCAN single point with band energies, 2 runs (12 atoms, 432 k-points): 7 s (bands at 138 k-points) and 12 s (bands at 406 k-points) on 16 vCPUs (AMD EPYC).", "r²SCAN single point with band energies, 2 runs (12 atoms, 432 k-points): 8 s (bands at 42 k-points) and 9 s (bands at 60 k-points) on 4 vCPUs (AMD EPYC).", "r²SCAN single point with density of states (12 atoms, 162 k-points, 1,296-point k-mesh for the density of states): 8 s on 4 vCPUs (AMD EPYC).", "r²SCAN+SOC single point with density of states (12 atoms, 162 k-points, 1,296-point k-mesh for the density of states): 16 s on 16 vCPUs (AMD EPYC).", "r²SCAN+SOC single point with band energies (12 atoms, 162 k-points, bands at 10 k-points): 9 s on 16 vCPUs (AMD EPYC).", "Together these used 20 vCPU-minutes."]}}